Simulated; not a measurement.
{"formula": "Ba5Sr2Mg", "space_group": "Pmc2_1", "property": "Bader charges", "method": {"name": "r²SCAN, with Bader's analysis of the density", "program": "our DFT code", "known_error": "In our tests on over 100 crystals, our DFT code's and VASP's mean charges of an element differed by 0.01 e in the median, and by about 0.3 e at most, in perchlorates, where our DFT code's match a calculation with all the electrons."}, "notes": ["Sites are numbered by element in the order of the structure's list, and are given only where an element's atoms differ by 0.05 e or more.", "A Bader charge is not an oxidation state: in a salt it's usually smaller, and in an alloy it also counts how the atoms share the space.", "Our own script averages the atoms' charges, and gives any maximum of the density on a bond between two like atoms of a non-metal or metalloid to those atoms.", "Electrons between the atoms, as in an electride, count as an atom's unless the density has a maximum there."], "caution": "The crystal's structure or ground state is in some doubt; see the notes after the results.", "values": {"mean_charges_e": {"Ba": 0.27, "Sr": 0.18, "Mg": -1.64}, "charges_of_unlike_sites_e": {"Ba1": 0.21, "Ba2": 0.16, "Ba3": 0.36, "Ba4": 0.23, "Ba5": 0.41, "Sr1": 0.23, "Sr2": 0.12}, "mean_basin_volumes_Å3": {"Ba": 57.6, "Sr": 55.4, "Mg": 65.7}, "electrons_outside_the_atoms_per_formula_unit": 0.09}, "structure": {"cell": {"a": 4.511, "b": 10.477, "c": 19.749}, "sites": [["Ba", "2a", 0, 0.2187, 0], ["Ba", "2a", 0, 0.233, 0.4586], ["Ba", "2a", 0, 0.2481, 0.2254], ["Ba", "2b", 0.5, 0.0606, 0.832], ["Ba", "2b", 0.5, 0.4712, 0.6075], ["Sr", "2b", 0.5, 0.0677, 0.6238], ["Sr", "2b", 0.5, 0.4542, 0.8444], ["Mg", "2a", 0, 0.2828, 0.7249]], "relaxed_in": "r²SCAN", "starting_structure": "a calculated one from the Alexandria database"}, "ground_state": {"method": "r²SCAN", "program": "our DFT code", "energy_above_hull_meV_per_atom": 31, "magnetic_order": "antiferromagnetic"}, "notes_on_the_results": {"notes": ["The density has maxima away from the nuclei, whose 0.09 electrons per formula unit belong to no atom.", "The remaining notes are on the crystal's structure and ground state.", "The crystal's relaxation began in space group Pbam with 16 atoms in the primitive cell, and didn't keep that symmetry.", "DFT often gives a metal weak moments that the real one lacks, so this one's may not be real."]}, "run_times": {"this_property": ["Our DFT code, r²SCAN single point with Bader charges, with its SCF unconverged (32 atoms, 56 k-points, spin-polarised): 27 min on 16 vCPUs (AMD EPYC).", "Our DFT code, r²SCAN single point with Bader charges (32 atoms, 56 k-points, spin-polarised): 22 min on 32 vCPUs (AMD EPYC).", "Together these used 19 vCPU-hours."]}}